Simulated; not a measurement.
{"formula": "GdZn3N3", "space_group": "P6_3/mmc", "property": "magnetic ground state among collinear orders", "method": {"name": "r²SCAN", "program": "dft", "known_error": "On compounds whose moments are Gd's in our tests, it told rightly whether a magnet has a net moment or is an antiferromagnet in 74 of 88, and gave a net moment to 14 of the 68 antiferromagnets. Its competing phases and elements may have used any of our builds. Put on one zero, their energies agreed within 0.13 meV per atom in nine of ten, but about one magnetic run in fifty ended in another state."}, "notes": ["The moments are spins alone, and a site's is that within a sphere whose radius is about 0.4 of its atom's shortest bond.", "The nearest spins form triangles, whose three spins can't all be opposed. So a non-collinear order, which this search leaves out, may be lower."], "caution": "Some of these results are doubtful; see the notes after them.", "values": {"magnetic_order": "antiferromagnetic", "kind_of_order_is_decided_in_this_method": true, "net_moment_μB_per_formula_unit": 0.0, "site_moments_μB": {"Gd": [6.87, -6.87]}, "list_of_orders": [{"order": "spins opposed in 2/3 of the Gd–Gd pairs at 3.42 Å, 1/3 at 5.93 Å and none at 8.64 Å", "energy_meV_per_magnetic_atom": -1.6}, {"order": "the ground state's order (spins opposed in 2/3 of the Gd–Gd pairs at 3.42 Å, 2/3 at 5.93 Å and none at 8.64 Å)", "energy_meV_per_magnetic_atom": -1.4}, {"order": "spins opposed in 2/3 of the Gd–Gd pairs at 3.42 Å, 2/3 at 5.93 Å and half at 8.64 Å", "energy_meV_per_magnetic_atom": -1.4}, {"order": "spins opposed in 2/3 of the Gd–Gd pairs at 3.42 Å, 2/3 at 5.93 Å and all at 8.64 Å", "energy_meV_per_magnetic_atom": -1.4}, {"order": "parallel spins", "energy_meV_per_magnetic_atom": 0}]}, "structure": {"cell": {"a": 3.421, "c": 17.287}, "sites": [["Gd", "2a", 0, 0, 0], ["Zn", "2c", "1/3", "2/3", 0.25], ["Zn", "4f", "1/3", "2/3", 0.6336], ["N", "2d", "1/3", "2/3", 0.75], ["N", "4f", "1/3", "2/3", 0.082]], "relaxed_in": "r²SCAN", "starting_structure": "a calculated one, made by putting other elements into a structure from the Materials Project or the Crystallography Open Database and relaxing it with the learned potential PET-OMat"}, "ground_state": {"method": "r²SCAN", "program": "dft", "energy_above_hull_meV_per_atom": 0}, "notes_on_the_results": {"notes": ["By their coarse meshes of k-points, the list's energies can be several meV off.", "Spins are opposed in 2/3 of the Gd–Gd pairs at 3.42 Å. The spins form alternating (100) layers, 3.0 Å apart.", "No state is clearly lower than this one, of those found from eight collinear starts. The list's distances and energies, per Gd, are from rougher runs with fewer k-points, on the structure relaxed from parallel spins. With the full k-points, and relaxed only where that promised a gain, this state lies 1.3 meV per Gd below parallel spins. Relaxing this order promised next to no gain, so its structure is the one to which the parallel start relaxed. The list leaves out further states, from −1.1 up.", "At its size, the gap in r²SCAN is typically 20 to 40% too narrow, by our tests, and can be under half the real one."]}}